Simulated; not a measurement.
{"formula": "LaAlO3", "space_group": "Pm-3m", "property": "dielectric response", "method": {"name": "r²SCAN perturbation theory, at 0 K", "program": "dft", "known_error": "In our tests against measurements, in r²SCAN, electronic permittivities of main-group and closed-shell compounds were typically 4% too high (65 crystals), and static ones from 20 to 40 were 16% off (20, mostly measured at room temperature)."}, "notes": ["The indices and the reflectance, at normal incidence, hold well below the gap and above the vibrations, and the polarisability is by Clausius and Mossotti's relation.", "Tensors have x along a and y in the plane of a and b, and a Born tensor is that of the atom at its site's listed position, with a row for each direction of the field.", "The listed frequencies are harmonic, at Γ and transverse, with each degenerate set given once. Stability away from Γ wasn't calculated.", "The remaining notes are on the crystal's structure and ground state.", "A measured crystal that otherwise matches it is reported with a distortion to a lower symmetry, which the calculated one lacks.", "The gap in r²SCAN is typically 20 to 30% too narrow, by our tests."], "values": {"static_permittivity": 32.0, "electronic_permittivity": 4.45, "ionic_permittivity": 27.6, "refractive_index": 2.11, "principal_refractive_indices": [2.109, 2.109, 2.109], "birefringence": 0.0, "reflectance_below_the_gap": 0.127, "electronic_polarisability_Å3_per_formula_unit": 6.93, "static_permittivity_tensor": [[32.0, 0, 0], [0, 32.0, 0], [0, 0, 32.0]], "electronic_permittivity_tensor": [[4.45, 0, 0], [0, 4.45, 0], [0, 0, 4.45]], "born_charges_e": [{"site": "La", "mean": 4.46}, {"site": "Al", "mean": 2.93}, {"site": "O", "mean": -2.46, "tensor": [[-2.43, 0, 0], [0, -2.48, 0], [0, 0, -2.48]]}], "infrared_active_frequencies_cm-1": [157, 427, 664], "permittivity_that_each_adds": [23.2, 3.99, 0.34], "other_optical_frequencies_cm-1": [297], "highest_polar_longitudinal_frequency_cm-1": 741}, "measured": ["The measured static permittivity is 24, at room temperature, from the impedance's dependence on length, on a single crystal, for the crystal whose published structure has space group R-3c (Cohn et al., arXiv:cond-mat/0411085, 2004).", "The measured refractive index is 2, for light of 1,240 nm, by spectroscopic ellipsometry, on a single crystal, for the crystal whose published structure has space group R-3c (Nepomniashchaia et al., Optical Materials Express, 2022).", "A static permittivity can change greatly with temperature where a phonon is soft.", "An index that is measured with visible or near-infrared light lies above its long-wavelength limit, and the more so the nearer the light is to the gap.", "Measured on LaAlO3 (phase not stated): electronic permittivity 4.", "Measured on LaAlO3 (R-3c): refractive index 2 (single crystal, at 611 nm).", "Measured on LaAlO3 (perovskite, R-3c): static permittivity 23.4 (at microwave frequency).", "Measured on LaAlO3 (phase not stated): static permittivity 23.4 (microwave substrate).", "Measured on LaAlO3 (R-3c): static permittivity 24 (single crystal, 300 K, at 10 GHz)."], "structure": {"cell": {"a": 3.787}, "sites": [["La", "1a", 0, 0, 0], ["Al", "1b", 0.5, 0.5, 0.5], ["O", "3c", 0, 0.5, 0.5]], "relaxed_in": "r²SCAN", "starting_structure": "a calculated one from the Materials Project"}, "ground_state": {"method": "r²SCAN", "program": "dft", "energy_above_hull_meV_per_atom": 0, "magnetic_order": "none"}, "notes_on_the_results": {"notes": ["Of the 27.6 that the ions add to the mean permittivity, 23.2 comes from the vibration at 157 cm⁻¹ (kinetic energy 53% O, 34% La and 13% Al) and 3.99 from that at 427 cm⁻¹ (66% Al and 33% O). The polar vibrations' mean frequency, weighted by what each adds and taken over inverse squares, is 169 cm⁻¹.", "The lowest optical vibration's kinetic energy is 53% O, 34% La and 13% Al, and the highest one's 92% O.", "The structure's symmetry forbids piezoelectricity."]}, "run_times": {"this_property": ["r²SCAN DFPT Γ-point phonons, permittivity and Born charges with their ground state (5 atoms, 256 k-points): 46 s on 4 vCPUs (Intel Xeon)."]}}